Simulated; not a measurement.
{"formula": "CrMnAs", "space_group": "P4/nmm", "property": "plasma frequency and Fermi velocity", "method": {"name": "r²SCAN", "program": "The DFT code and BoltzTraP2 26.3.1", "known_error": "In our tests on 28 metals, its plasma frequencies missed the measured ones by 13% in the median and were mostly too high, most of all in the magnets Fe and FeSn, at 1.7 and 2.6 times the measured."}, "notes": ["BoltzTraP2 interpolated the bands from 6454 irreducible k-points. The sums over the Fermi surface are at 300 K, without spin–orbit coupling, averaged over magnetic domains. The plasma frequency is Drude's, unscreened. All electrons are taken to have one mean free path λ, which isn't calculated. Correlations that make electrons heavier are left out.", "These are the figures of the magnetic order that is given, and can change much with that order.", "The remaining notes are on the crystal's structure and ground state.", "r²SCAN puts the magnetic metals Cr, Fe and Co too low in energy beside many of their compounds, so one that has been made can seem unstable, most of all where that element is among its competing phases.", "r²SCAN can give a metal moments that are too large, or that the real one lacks, and can choose the wrong order.", "r²SCAN's large moments on Cr or Mn made several metals' volumes over 5% too large in our tests."], "caution": "Some of these results are doubtful; see the notes after them.", "structure": {"origin_choice": 2, "cell": {"a": 3.883, "c": 6.407}, "sites": [["Cr", "2a", 0.75, 0.25, 0], ["Mn", "2c", 0.25, 0.25, 0.3387], ["As", "2c", 0.25, 0.25, 0.733]], "relaxed_in": "r²SCAN", "starting_structure": "a calculated one from the Open Quantum Materials Database"}, "values": {"plasma_frequency_eV": 1.08, "rms_fermi_velocity_1e5_m_per_s": 2.31, "resistivity_times_mean_free_path_1e-16_ohm_m2": 104, "lowest_plasma_frequency_eV": 0.93, "highest_plasma_frequency_eV": 1.15, "resistivity_times_mean_free_path_along_best_axis_1e-16_ohm_m2": 90.5, "resistivity_times_mean_free_path_along_worst_axis_1e-16_ohm_m2": 151}, "ground_state": {"method": "r²SCAN", "program": "dft", "energy_above_hull_meV_per_atom": 33, "magnetic_order": "antiferromagnetic"}, "notes_on_the_results": {"notes": ["The plasma frequency is 1.15 eV in the ab plane and 0.93 along c, with a root mean square of 1.08.", "The resistivity times λ is 90.5 × 10⁻¹⁶ Ω m² in the ab plane and 151 along c, with a harmonic mean of 104.", "In this method it has few carriers, whose number rests on a slight overlap of the bands, so these figures are only rough.", "The remaining notes are on the crystal's structure and ground state.", "In its magnetic order, a distortion strains the crystal by up to 0.5% and shifts atoms by up to 0.05 Å, which is averaged out in the structure that is given."]}, "run_times": {"this_property": ["r²SCAN single point with band energies, 17 runs (6 atoms, 972 k-points, spin-polarised): from 20 s (bands at 141 k-points) to 39 s (bands at 922 k-points) on 16 vCPUs (AMD EPYC), summing to 8.6 min.", "BoltzTraP2, band interpolation and Boltzmann transport, 4 runs (6 atoms, 10 bands): from 4 s (141 irreducible k-points) to 37 s (2,360 irreducible k-points) on 4 vCPUs (AMD EPYC), summing to 54 s.", "BoltzTraP2, band interpolation and Boltzmann transport (6 atoms, 10 bands, 6,454 irreducible k-points): 2.2 min on 32 vCPUs (Intel Xeon).", "Together these used 3.5 vCPU-hours."]}}